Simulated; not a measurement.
{"formula": "La4Cu2N", "space_group": "I4/mmm", "property": "relaxed structure and formation energy", "method": {"name": "r²SCAN", "program": "dft", "known_error": "On alloys and other crystals with few anions or none in our tests, it missed measured formation enthalpies by 0.05 eV per atom and volumes by 1.5% on average. Its competing phases and elements may have used any of our builds. Put on one zero, their energies agreed within 0.13 meV per atom in nine of ten, but about one magnetic run in fifty ended in another state."}, "notes": ["A learned potential took the relaxation's first steps, and DFT finished it. No distortion of lower symmetry was looked for, except any that an order of spins or orbitals brings, so the crystal may be unstable against one.", "The hull is built from a list of measured and predicted phases of these elements, in the same method. Most of those were relaxed by a learned potential and then loosely by DFT, which in a few left the potential's cell as it was.", "In our tests the cohesive energies of 22 transition metals missed by 0.4 eV per atom on average, and a compound carries its elements' errors in proportion.", "The states at the Fermi level are averaged over about 0.1 eV.", "A label such as La1 counts that element's sites, in the structure's order.", "The formation energy is relative to double hcp La, fcc Cu and N₂ molecules."], "values": {"formation_energy_eV_per_atom": -0.479, "energy_above_hull_meV_per_atom": 68, "cohesive_energy_eV_per_atom": 4.52, "band_gap_eV": 0.0, "states_at_fermi_level_per_eV_per_atom": 0.91, "unenhanced_sommerfeld_coefficient_mJ_per_K2_per_mol_of_atoms": 2.14, "density_g_per_cm3": 6.31, "volume_Å3_per_atom": 26.18, "magnetic_order": "none", "dimensions_of_bonding": 3, "is_polar": false, "nearest_neighbours_Å": {"La–N": 2.55, "La–Cu": 2.81}, "neighbours": {"La1": "2 N at 2.55 Å (180° apart), 4 Cu at 3.04 Å and 8 La (4 at 3.60 and 4 at 3.63 Å)", "La2": "1 N at 2.59 Å, 1 Cu at 2.81 Å (N–La–Cu 180°) and 4 La at 3.63 Å", "Cu": "5 La (1 at 2.81 and 4 at 3.04 Å)", "N": "6 La (4 at 2.55 and 2 at 2.59 Å) [NLa₆ octahedron]"}, "shortest_distances_of_other_pairs_Å": {"Cu–Cu": 3.32}, "lowest_mixture_of_other_formulas": [{"formula": "La3CuN", "space_group": "Pnma", "share_of_atoms": 0.714, "formation_energy_eV_per_atom": -0.701, "structure_is_by_analogy": true}, {"formula": "LaCu", "space_group": "Pnma", "share_of_atoms": 0.286, "formation_energy_eV_per_atom": -0.162, "structure_is_from": "the Materials Project"}], "energy_above_that_mixture_meV_per_atom": 68}, "structure": {"cell": {"a": 5.092, "c": 14.132}, "sites": [["La", "4c", 0, 0.5, 0], ["La", "4e", 0, 0, 0.1836], ["Cu", "4e", 0, 0, 0.3825], ["N", "2a", 0, 0, 0]], "relaxed_in": "r²SCAN", "before_relaxation": {"source": "a calculated one from the Alexandria database", "space_group": "I4/mmm", "cell": {"a": 5.083, "c": 14.23}, "sites": [["La", "4c", 0, 0.5, 0], ["La", "4e", 0, 0, 0.1814], ["Cu", "4e", 0, 0, 0.3804], ["N", "2a", 0, 0, 0]]}}, "notes_on_the_results": {"notes": ["Another structure of this formula, one from Alexandria in space group C2/m, lies 34 meV per atom below the crystal. That structure has a formation energy of −0.513 eV per atom and 25.0 Å³ per atom, and is listed with 7 atoms in its primitive cell. On its own mesh of k-points, that structure's gap is zero in r²SCAN (a full calculation may find another magnetic order).", "No lower state came from starting with parallel or opposed spins."]}, "run_times": {"relaxation_and_ground_state": ["The learned potential PET-MAD, first guess at the structure, which DFT may not use (7 atoms): 11 s on 4 vCPUs (Intel Xeon).", "r²SCAN single point, 17 runs: from 11 s (7 atoms, 200 k-points, light settings) to 63 s (14 atoms, 100 k-points, spin-polarised, light settings) on 4 vCPUs (Intel Xeon), summing to 9.2 min.", "r²SCAN single point, 2 runs (14 atoms, 128 k-points, spin-polarised, light settings): 23 to 43 s each on 16 vCPUs (Intel Xeon).", "r²SCAN relaxation (7 atoms, 243 k-points, 6 steps): 21 s on 4 vCPUs (Intel Xeon).", "r²SCAN single point with band energies (7 atoms, 243 k-points, bands at 128 k-points): 30 s on 4 vCPUs (Intel Xeon).", "Together these used 59 vCPU-minutes."]}}